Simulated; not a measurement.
{"material": "amorphous Ta₀.₇In₀.₃O₂.₂ on 4H-SiC", "family": "amorphous insulators on GaN and silicon carbide", "design": {"channel": "4H-SiC", "host": "Ta", "guest": "In", "share": 0.3, "nitrogen": 0}, "what": "one periodic stack of amorphous Ta₀.₇In₀.₃O₂.₂ and 4H-SiC(0001), with two interfaces", "formula": "In9Ta21C120H24O78Si120", "method": "Quenched from the melt with the learned potential PET-MAD, and partly relaxed in r²SCAN with the channel's inner planes held. The barriers use this stack's line-up, HSE06 edges for the channel, and dielectric-dependent PBE0 edges for the vibrating glass. The channel is two mirrored halves, whose backs are capped with hydrogen and face each other across a gap.", "check_against_measurements": {"summary": "Barriers for holes were compared with 18 photoemission values from three groups, mostly of simple oxides on GaN. A change of insulator within one group's values was 0.63 eV off, against 1.03 eV for predicting no change, but among the metal oxides alone it was hardly better than predicting no change. Barriers for electrons failed the same check (1.6 eV off, no better than no change), and oxynitrides, the interface's own dipole and the other properties are unchecked.", "properties": {"barrier for holes": {"bar": "missed, with an error in a change of 0.63 eV, where 0.5 was allowed and predicting no change gives 1.03", "least_change_taken_as_resolved": "0.65 eV"}}, "failed": {"barrier for electrons": "an error in a change of 1.63 eV, against a bar of 0.50 and 1.60 for predicting no change"}}, "known_limit": "Against 12 measured cases on GaN and SiC, ten of this method's conduction edges were within about 0.8 eV, as often high as low. MgO's was about 3 eV too low, and that of an oxide of Al and Ti 1.5 eV too high. So a change in the barrier for electrons between insulators was no better than predicting none.", "caveats": ["By our own rule, a cell is partly crystallised if its cations' strongest Bragg peak is over half a perfect crystal's. Glassy ones have 0.15 to 0.4 of it, and some lie between.", "The hybrid's gaps of these glasses can miss those of real films by about 2 eV either way. Silica's is 9.9 eV against a measured 8.9 (Afanas'ev and Stesmans, 2000), and MgO's barriers on GaN are 2.3 eV for holes and 0.1 for electrons, against a measured 1.2 and 2.8 (Supardan and colleagues, 2019)."], "quench_ps": 13.8, "partly_crystallised": false, "strongest_bragg_peak_of_the_cations": 0.292, "barriers_ev": {"electrons": -0.122, "holes": 2.397}, "r2scan_gap_at_one_k_point_ev": 2.117, "largest_force_left_ev_angstrom": 0.195, "structure_from_learned_potential": {"lattice_angstrom": [[9.228, 5.328, 0.0], [-9.228, 5.328, 0.0], [0.0, 0.0, 43.82]], "sites_fractional": [["Si", 0.0012, 0.5067, 0.6264], ["Si", 0.1672, 0.8357, 0.6255], ["Si", 0.9962, 0.002, 0.6248], ["Si", 0.1663, 0.3341, 0.6242], ["Si", 0.3293, 0.6657, 0.6268], ["Si", 0.3234, 0.1653, 0.6272], ["Si", 0.4958, 0.5048, 0.6266], ["Si", 0.6652, 0.8362, 0.6263], ["Si", 0.4991, 0.0022, 0.6251], ["Si", 0.6623, 0.3303, 0.6257], ["Si", 0.8284, 0.6671, 0.6254], ["Si", 0.828, 0.1664, 0.6255], ["C", 0.1666, 0.6691, 0.6111], ["C", 0.3317, 0.0031, 0.6117], ["C", 0.1626, 0.1672, 0.61], ["C", 0.3308, 0.502, 0.6109], ["C", 0.496, 0.8325, 0.6121], ["C", 0.4951, 0.3343, 0.6133], ["C", 0.6635, 0.6679, 0.6112], ["C", 0.8305, 0.0015, 0.6108], ["C", 0.6639, 0.1673, 0.61], ["C", 0.8309, 0.5002, 0.6119], ["C", 0.9981, 0.834, 0.6119], ["C", 0.9982, 0.3362, 0.6125], ["Si", 0.1669, 0.6671, 0.5681], ["Si", 0.3331, 0.0009, 0.5684], ["Si", 0.1662, 0.1667, 0.5677], ["Si", 0.3333, 0.5008, 0.568], ["Si", 0.499, 0.8328, 0.5686], ["Si", 0.4988, 0.3334, 0.569], ["Si", 0.6659, 0.6667, 0.5683], ["Si", 0.8327, 0.0002, 0.568], ["Si", 0.6662, 0.1667, 0.5677], ["Si", 0.8329, 0.4998, 0.5684], ["Si", 0.9997, 0.8334, 0.5683], ["Si", 0.9995, 0.3339, 0.5685], ["C", 0.1667, 0.5, 0.5537], ["C", 0.3333, 0.8333, 0.5537], ["C", 0.1667, 1.0, 0.5537], ["C", 0.3333, 0.3333, 0.5537], ["C", 0.5, 0.6667, 0.5537], ["C", 0.5, 0.1667, 0.5537], ["C", 0.6667, 0.5, 0.5537], ["C", 0.8333, 0.8333, 0.5537], ["C", 0.6667, 1.0, 0.5537], ["C", 0.8333, 0.3333, 0.5537], ["C", 0.0, 0.6667, 0.5537], ["C", 0.0, 0.1667, 0.5537], ["Si", 0.1667, 0.5, 0.5105], ["Si", 0.3333, 0.8333, 0.5105], ["Si", 0.1667, 1.0, 0.5105], ["Si", 0.3333, 0.3333, 0.5105], ["Si", 0.5, 0.6667, 0.5105], ["Si", 0.5, 0.1667, 0.5105], ["Si", 0.6667, 0.5, 0.5105], ["Si", 0.8333, 0.8333, 0.5105], ["Si", 0.6667, 1.0, 0.5105], ["Si", 0.8333, 0.3333, 0.5105], ["Si", 0.0, 0.6667, 0.5105], ["Si", 0.0, 0.1667, 0.5105], ["C", 0.1667, 0.6667, 0.4961], ["C", 0.3333, 0.0, 0.4961], ["C", 0.1667, 0.1667, 0.4961], ["C", 0.3333, 0.5, 0.4961], ["C", 0.5, 0.8333, 0.4961], ["C", 0.5, 0.3333, 0.4961], ["C", 0.6667, 0.6667, 0.4961], ["C", 0.8333, 0.0, 0.4961], ["C", 0.6667, 0.1667, 0.4961], ["C", 0.8333, 0.5, 0.4961], ["C", 0.0, 0.8333, 0.4961], ["C", 0.0, 0.3333, 0.4961], ["Si", 0.1667, 0.6667, 0.453], ["Si", 0.3333, 0.0, 0.453], ["Si", 0.1667, 0.1667, 0.453], ["Si", 0.3333, 0.5, 0.453], ["Si", 0.5, 0.8333, 0.453], ["Si", 0.5, 0.3333, 0.453], ["Si", 0.6667, 0.6667, 0.453], ["Si", 0.8333, 0.0, 0.453], ["Si", 0.6667, 0.1667, 0.453], ["Si", 0.8333, 0.5, 0.453], ["Si", 0.0, 0.8333, 0.453], ["Si", 0.0, 0.3333, 0.453], ["C", 1.0, 0.5, 0.4388], ["C", 0.1667, 0.8333, 0.4388], ["C", 0.0, 0.0, 0.4388], ["C", 0.1667, 0.3333, 0.4388], ["C", 0.3333, 0.6667, 0.4388], ["C", 0.3333, 0.1667, 0.4388], ["C", 0.5, 0.5, 0.4388], ["C", 0.6667, 0.8333, 0.4388], ["C", 0.5, 1.0, 0.4388], ["C", 0.6667, 0.3333, 0.4388], ["C", 0.8333, 0.6667, 0.4388], ["C", 0.8333, 0.1667, 0.4388], ["Si", 1.0, 0.5, 0.3955], ["Si", 0.1667, 0.8333, 0.3955], ["Si", 0.0, 0.0, 0.3955], ["Si", 0.1667, 0.3333, 0.3955], ["Si", 0.3333, 0.6667, 0.3955], ["Si", 0.3333, 0.1667, 0.3955], ["Si", 0.5, 0.5, 0.3955], ["Si", 0.6667, 0.8333, 0.3955], ["Si", 0.5, 1.0, 0.3955], ["Si", 0.6667, 0.3333, 0.3955], ["Si", 0.8333, 0.6667, 0.3955], ["Si", 0.8333, 0.1667, 0.3955], ["C", 0.1667, 0.6667, 0.3812], ["C", 0.3333, 0.0, 0.3812], ["C", 0.1667, 0.1667, 0.3812], ["C", 0.3333, 0.5, 0.3812], ["C", 0.5, 0.8333, 0.3812], ["C", 0.5, 0.3333, 0.3812], ["C", 0.6667, 0.6667, 0.3812], ["C", 0.8333, 0.0, 0.3812], ["C", 0.6667, 0.1667, 0.3812], ["C", 0.8333, 0.5, 0.3812], ["C", 0.0, 0.8333, 0.3812], ["C", 0.0, 0.3333, 0.3812], ["H", 0.1667, 0.6667, 0.3567], ["H", 0.3333, 0.0, 0.3567], ["H", 0.1667, 0.1667, 0.3567], ["H", 0.3333, 0.5, 0.3567], ["H", 0.5, 0.8333, 0.3567], ["H", 0.5, 0.3333, 0.3567], ["H", 0.6667, 0.6667, 0.3567], ["H", 0.8333, 0.0, 0.3567], ["H", 0.6667, 0.1667, 0.3567], ["H", 0.8333, 0.5, 0.3567], ["H", 0.0, 0.8333, 0.3567], ["H", 0.0, 0.3333, 0.3567], ["Si", 0.0052, 0.4994, 0.9992], ["Si", 0.1693, 0.835, 0.9978], ["Si", 0.0054, 0.0029, 0.0018], ["Si", 0.1756, 0.3343, 0.9995], ["Si", 0.3411, 0.6703, 0.9983], ["Si", 0.3377, 0.1662, 0.9999], ["Si", 0.5007, 0.4996, 0.9997], ["Si", 0.6739, 0.8394, 0.0013], ["Si", 0.5085, 0.0062, 0.9985], ["Si", 0.6728, 0.3428, 0.9993], ["Si", 0.8358, 0.6705, 0.0018], ["Si", 0.8396, 0.1696, 0.0012], ["C", 0.1712, 0.6686, 0.0125], ["C", 0.3373, 0.0001, 0.0132], ["C", 0.1726, 0.1684, 0.0148], ["C", 0.337, 0.502, 0.0141], ["C", 0.5053, 0.8378, 0.0139], ["C", 0.5029, 0.3348, 0.0142], ["C", 0.6663, 0.6674, 0.0146], ["C", 0.8386, 0.0035, 0.0157], ["C", 0.6732, 0.1741, 0.0136], ["C", 0.8403, 0.5042, 0.0144], ["C", 0.0044, 0.8356, 0.0146], ["C", 0.0076, 0.335, 0.014], ["Si", 0.1674, 0.6671, 0.0564], ["Si", 0.3339, 0.9997, 0.0567], ["Si", 0.1679, 0.1672, 0.0576], ["Si", 0.3339, 0.5004, 0.0572], ["Si", 0.5004, 0.834, 0.057], ["Si", 0.5003, 0.3335, 0.0573], ["Si", 0.6657, 0.6664, 0.0576], ["Si", 0.834, 0.0005, 0.0581], ["Si", 0.6674, 0.1681, 0.057], ["Si", 0.8347, 0.5004, 0.0574], ["Si", 0.0012, 0.8337, 0.0575], ["Si", 0.0017, 0.3338, 0.0573], ["C", 0.1667, 0.5, 0.0717], ["C", 0.3333, 0.8333, 0.0717], ["C", 0.1667, 1.0, 0.0717], ["C", 0.3333, 0.3333, 0.0717], ["C", 0.5, 0.6667, 0.0717], ["C", 0.5, 0.1667, 0.0717], ["C", 0.6667, 0.5, 0.0717], ["C", 0.8333, 0.8333, 0.0717], ["C", 0.6667, 1.0, 0.0717], ["C", 0.8333, 0.3333, 0.0717], ["C", 0.0, 0.6667, 0.0717], ["C", 0.0, 0.1667, 0.0717], ["Si", 0.1667, 0.5, 0.1149], ["Si", 0.3333, 0.8333, 0.1149], ["Si", 0.1667, 1.0, 0.1149], ["Si", 0.3333, 0.3333, 0.1149], ["Si", 0.5, 0.6667, 0.1149], ["Si", 0.5, 0.1667, 0.1149], ["Si", 0.6667, 0.5, 0.1149], ["Si", 0.8333, 0.8333, 0.1149], ["Si", 0.6667, 1.0, 0.1149], ["Si", 0.8333, 0.3333, 0.1149], ["Si", 0.0, 0.6667, 0.1149], ["Si", 0.0, 0.1667, 0.1149], ["C", 0.1667, 0.6667, 0.1293], ["C", 0.3333, 0.0, 0.1293], ["C", 0.1667, 0.1667, 0.1293], ["C", 0.3333, 0.5, 0.1293], ["C", 0.5, 0.8333, 0.1293], ["C", 0.5, 0.3333, 0.1293], ["C", 0.6667, 0.6667, 0.1293], ["C", 0.8333, 0.0, 0.1293], ["C", 0.6667, 0.1667, 0.1293], ["C", 0.8333, 0.5, 0.1293], ["C", 0.0, 0.8333, 0.1293], ["C", 0.0, 0.3333, 0.1293], ["Si", 0.1667, 0.6667, 0.1724], ["Si", 0.3333, 0.0, 0.1724], ["Si", 0.1667, 0.1667, 0.1724], ["Si", 0.3333, 0.5, 0.1724], ["Si", 0.5, 0.8333, 0.1724], ["Si", 0.5, 0.3333, 0.1724], ["Si", 0.6667, 0.6667, 0.1724], ["Si", 0.8333, 0.0, 0.1724], ["Si", 0.6667, 0.1667, 0.1724], ["Si", 0.8333, 0.5, 0.1724], ["Si", 0.0, 0.8333, 0.1724], ["Si", 0.0, 0.3333, 0.1724], ["C", 1.0, 0.5, 0.1866], ["C", 0.1667, 0.8333, 0.1866], ["C", 0.0, 0.0, 0.1866], ["C", 0.1667, 0.3333, 0.1866], ["C", 0.3333, 0.6667, 0.1866], ["C", 0.3333, 0.1667, 0.1866], ["C", 0.5, 0.5, 0.1866], ["C", 0.6667, 0.8333, 0.1866], ["C", 0.5, 1.0, 0.1866], ["C", 0.6667, 0.3333, 0.1866], ["C", 0.8333, 0.6667, 0.1866], ["C", 0.8333, 0.1667, 0.1866], ["Si", 1.0, 0.5, 0.2298], ["Si", 0.1667, 0.8333, 0.2298], ["Si", 0.0, 0.0, 0.2298], ["Si", 0.1667, 0.3333, 0.2298], ["Si", 0.3333, 0.6667, 0.2298], ["Si", 0.3333, 0.1667, 0.2298], ["Si", 0.5, 0.5, 0.2298], ["Si", 0.6667, 0.8333, 0.2298], ["Si", 0.5, 1.0, 0.2298], ["Si", 0.6667, 0.3333, 0.2298], ["Si", 0.8333, 0.6667, 0.2298], ["Si", 0.8333, 0.1667, 0.2298], ["C", 0.1667, 0.6667, 0.2442], ["C", 0.3333, 0.0, 0.2442], ["C", 0.1667, 0.1667, 0.2442], ["C", 0.3333, 0.5, 0.2442], ["C", 0.5, 0.8333, 0.2442], ["C", 0.5, 0.3333, 0.2442], ["C", 0.6667, 0.6667, 0.2442], ["C", 0.8333, 0.0, 0.2442], ["C", 0.6667, 0.1667, 0.2442], ["C", 0.8333, 0.5, 0.2442], ["C", 0.0, 0.8333, 0.2442], ["C", 0.0, 0.3333, 0.2442], ["H", 0.1667, 0.6667, 0.2686], ["H", 0.3333, 0.0, 0.2686], ["H", 0.1667, 0.1667, 0.2686], ["H", 0.3333, 0.5, 0.2686], ["H", 0.5, 0.8333, 0.2686], ["H", 0.5, 0.3333, 0.2686], ["H", 0.6667, 0.6667, 0.2686], ["H", 0.8333, 0.0, 0.2686], ["H", 0.6667, 0.1667, 0.2686], ["H", 0.8333, 0.5, 0.2686], ["H", 0.0, 0.8333, 0.2686], ["H", 0.0, 0.3333, 0.2686], ["O", 0.6546, 0.0047, 0.7196], ["Ta", 0.1243, 0.038, 0.7813], ["Ta", 0.6229, 0.9644, 0.8198], ["O", 0.6791, 0.3761, 0.9626], ["O", 0.3179, 0.8338, 0.7234], ["O", 0.6698, 0.843, 0.6629], ["O", 0.2929, 0.017, 0.7659], ["O", 0.9141, 0.8892, 0.9139], ["Ta", 0.9523, 0.5858, 0.8683], ["O", 0.1982, 0.331, 0.9619], ["O", 0.9888, 0.8295, 0.7726], ["O", 0.9994, 0.4746, 0.9619], ["O", 0.6649, 0.319, 0.6631], ["O", 0.7746, 0.2801, 0.9166], ["Ta", 0.5573, 0.331, 0.8646], ["Ta", 0.3352, 0.3144, 0.934], ["O", 0.188, 0.7498, 0.7909], ["Ta", 0.3452, 0.8724, 0.7657], ["O", 0.8698, 0.7165, 0.8594], ["O", 0.7649, 0.4279, 0.8641], ["O", 0.9995, 0.013, 0.662], ["Ta", 0.6587, 0.1388, 0.691], ["O", 0.501, 0.147, 0.7131], ["O", 0.1825, 0.5483, 0.7143], ["Ta", 0.3591, 0.491, 0.8615], ["O", 0.0125, 0.5338, 0.6639], ["O", 0.6954, 0.8598, 0.9639], ["O", 0.0384, 0.491, 0.8941], ["O", 0.6581, 0.597, 0.7817], ["O", 0.6623, 0.6763, 0.9119], ["In", 0.5605, 0.704, 0.7626], ["O", 0.3547, 0.2876, 0.8556], ["Ta", 0.3171, 0.4882, 0.695], ["O", 0.0948, 0.4356, 0.7801], ["O", 0.0081, 0.6681, 0.7183], ["O", 0.6922, 0.9069, 0.785], ["O", 0.1368, 0.3139, 0.855], ["In", 0.5164, 0.7524, 0.9312], ["O", 0.2863, 0.1537, 0.6636], ["O", 0.6977, 0.9554, 0.9104], ["O", 0.5477, 0.3081, 0.7627], ["O", 0.526, 0.3722, 0.9123], ["Ta", 0.8335, 0.6469, 0.7578], ["In", 0.5817, 0.09, 0.919], ["O", 0.2988, 0.4149, 0.9036], ["Ta", 0.3925, 0.2092, 0.7345], ["O", 0.309, 0.6464, 0.6651], ["Ta", 0.7778, 0.8061, 0.8763], ["Ta", 0.1363, 0.1466, 0.8622], ["O", 0.9872, 0.1958, 0.9149], ["O", 0.9403, 0.0888, 0.713], ["O", 0.3543, 0.4979, 0.8147], ["O", 0.8167, 0.3207, 0.7113], ["Ta", 0.8141, 0.0227, 0.7455], ["O", 0.4843, 0.5249, 0.6639], ["Ta", 0.1689, 0.7051, 0.6951], ["In", 0.001, 0.3625, 0.7369], ["O", 0.1817, 0.0667, 0.7226], ["Ta", 0.7032, 0.5338, 0.9344], ["O", 0.5242, 0.0152, 0.9621], ["In", 0.4622, 0.3925, 0.7974], ["In", 0.1167, 0.9095, 0.9238], ["O", 0.3359, 0.1716, 0.9622], ["Ta", 0.8654, 0.0186, 0.9363], ["O", 0.8155, 0.6597, 0.6629], ["O", 0.3877, 0.347, 0.7093], ["O", 0.1478, 0.059, 0.8237], ["O", 0.4398, 0.9038, 0.8432], ["O", 0.7574, 0.8149, 0.7365], ["O", 0.471, 0.6275, 0.7194], ["O", 0.8206, 0.1969, 0.7625], ["O", 0.9811, 0.0794, 0.773], ["O", 0.5151, 0.1559, 0.8805], ["O", 0.4946, 0.4866, 0.9611], ["Ta", 0.1314, 0.1511, 0.6908], ["O", 0.1776, 0.83, 0.6629], ["O", 0.0295, 0.5685, 0.8316], ["O", 0.1428, 0.7834, 0.8831], ["O", 0.1797, 0.3344, 0.6621], ["O", 0.8098, 0.1622, 0.6623], ["O", 0.7243, 0.5674, 0.7207], ["O", 0.4072, 0.882, 0.9105], ["O", 0.8512, 0.4975, 0.7731], ["Ta", 0.3261, 0.7858, 0.8746], ["O", 0.423, 0.6757, 0.8878], ["O", 0.5136, 0.0145, 0.6621], ["O", 0.865, 0.5854, 0.912], ["O", 0.5192, 0.0063, 0.7854], ["O", 0.1614, 0.8319, 0.9609], ["O", 0.209, 0.1265, 0.9049], ["O", 0.8535, 0.1656, 0.9636], ["O", 0.5554, 0.5371, 0.86], ["O", 0.9416, 0.0012, 0.8649], ["O", 0.7381, 0.1547, 0.8251], ["In", 0.8229, 0.496, 0.6891], ["O", 0.8173, 0.6703, 0.9651], ["O", 0.5703, 0.3055, 0.8214], ["Ta", 0.9618, 0.3577, 0.926], ["Ta", 0.201, 0.583, 0.8052], ["O", 0.385, 0.711, 0.7799], ["O", 0.3525, 0.6667, 0.9618], ["O", 0.67, 0.8506, 0.8476], ["O", 0.004, 0.0076, 0.9645], ["In", 0.7032, 0.2748, 0.7871], ["In", 0.6762, 0.7029, 0.6924], ["O", 0.2607, 0.6067, 0.8488], ["O", 0.1573, 0.3193, 0.7171], ["O", 0.279, 0.2395, 0.7721]]}, "structure_after_r2scan": {"lattice_angstrom": [[9.228, 5.328, 0.0], [-9.228, 5.328, 0.0], [0.0, 0.0, 43.82]], "sites_fractional": [["Si", 0.0002, 0.5046, 0.626], ["Si", 0.1666, 0.8339, 0.6251], ["Si", 0.9953, 0.0003, 0.6243], ["Si", 0.1658, 0.3323, 0.6237], ["Si", 0.3284, 0.6637, 0.6263], ["Si", 0.3227, 0.163, 0.6266], ["Si", 0.495, 0.5028, 0.6264], ["Si", 0.6643, 0.8343, 0.6262], ["Si", 0.4983, 0.0006, 0.6247], ["Si", 0.6615, 0.3286, 0.6256], ["Si", 0.8274, 0.6654, 0.6254], ["Si", 0.8276, 0.1646, 0.6252], ["C", 0.1657, 0.6673, 0.6109], ["C", 0.3312, 0.0012, 0.6115], ["C", 0.1618, 0.1656, 0.6097], ["C", 0.3302, 0.5003, 0.6107], ["C", 0.4954, 0.8311, 0.612], ["C", 0.4946, 0.3328, 0.6133], ["C", 0.6628, 0.6665, 0.6112], ["C", 0.8295, 0.9998, 0.6107], ["C", 0.6635, 0.166, 0.6099], ["C", 0.83, 0.4986, 0.6119], ["C", 0.9974, 0.8323, 0.6119], ["C", 0.9977, 0.3345, 0.6125], ["Si", 0.1668, 0.6667, 0.568], ["Si", 0.3331, 0.0004, 0.5682], ["Si", 0.1659, 0.1664, 0.5675], ["Si", 0.3332, 0.5005, 0.5678], ["Si", 0.4989, 0.8325, 0.5685], ["Si", 0.4988, 0.3331, 0.5689], ["Si", 0.6657, 0.6665, 0.5682], ["Si", 0.8324, 0.9999, 0.5679], ["Si", 0.6661, 0.1665, 0.5676], ["Si", 0.8327, 0.4995, 0.5684], ["Si", 0.9995, 0.833, 0.5682], ["Si", 0.9994, 0.3335, 0.5684], ["C", 0.1667, 0.5, 0.5537], ["C", 0.3333, 0.8333, 0.5537], ["C", 0.1667, 1.0, 0.5537], ["C", 0.3333, 0.3333, 0.5537], ["C", 0.5, 0.6667, 0.5537], ["C", 0.5, 0.1667, 0.5537], ["C", 0.6667, 0.5, 0.5537], ["C", 0.8333, 0.8333, 0.5537], ["C", 0.6667, 1.0, 0.5537], ["C", 0.8333, 0.3333, 0.5537], ["C", 0.0, 0.6667, 0.5537], ["C", 0.0, 0.1667, 0.5537], ["Si", 0.1667, 0.5, 0.5105], ["Si", 0.3333, 0.8333, 0.5105], ["Si", 0.1667, 1.0, 0.5105], ["Si", 0.3333, 0.3333, 0.5105], ["Si", 0.5, 0.6667, 0.5105], ["Si", 0.5, 0.1667, 0.5105], ["Si", 0.6667, 0.5, 0.5105], ["Si", 0.8333, 0.8333, 0.5105], ["Si", 0.6667, 1.0, 0.5105], ["Si", 0.8333, 0.3333, 0.5105], ["Si", 0.0, 0.6667, 0.5105], ["Si", 0.0, 0.1667, 0.5105], ["C", 0.1667, 0.6667, 0.4961], ["C", 0.3333, 0.0, 0.4961], ["C", 0.1667, 0.1667, 0.4961], ["C", 0.3333, 0.5, 0.4961], ["C", 0.5, 0.8333, 0.4961], ["C", 0.5, 0.3333, 0.4961], ["C", 0.6667, 0.6667, 0.4961], ["C", 0.8333, 0.0, 0.4961], ["C", 0.6667, 0.1667, 0.4961], ["C", 0.8333, 0.5, 0.4961], ["C", 0.0, 0.8333, 0.4961], ["C", 0.0, 0.3333, 0.4961], ["Si", 0.1667, 0.6667, 0.453], ["Si", 0.3333, 0.0, 0.453], ["Si", 0.1667, 0.1667, 0.453], ["Si", 0.3333, 0.5, 0.453], ["Si", 0.5, 0.8333, 0.453], ["Si", 0.5, 0.3333, 0.453], ["Si", 0.6667, 0.6667, 0.453], ["Si", 0.8333, 0.0, 0.453], ["Si", 0.6667, 0.1667, 0.453], ["Si", 0.8333, 0.5, 0.453], ["Si", 0.0, 0.8333, 0.453], ["Si", 0.0, 0.3333, 0.453], ["C", 1.0, 0.5, 0.4388], ["C", 0.1667, 0.8333, 0.4388], ["C", 0.0, 0.0, 0.4388], ["C", 0.1667, 0.3333, 0.4388], ["C", 0.3333, 0.6667, 0.4388], ["C", 0.3333, 0.1667, 0.4388], ["C", 0.5, 0.5, 0.4388], ["C", 0.6667, 0.8333, 0.4388], ["C", 0.5, 1.0, 0.4388], ["C", 0.6667, 0.3333, 0.4388], ["C", 0.8333, 0.6667, 0.4388], ["C", 0.8333, 0.1667, 0.4388], ["Si", 1.0, 0.5, 0.3955], ["Si", 0.1667, 0.8333, 0.3955], ["Si", 0.0, 0.0, 0.3955], ["Si", 0.1667, 0.3333, 0.3955], ["Si", 0.3333, 0.6667, 0.3955], ["Si", 0.3333, 0.1667, 0.3955], ["Si", 0.5, 0.5, 0.3955], ["Si", 0.6667, 0.8333, 0.3955], ["Si", 0.5, 1.0, 0.3955], ["Si", 0.6667, 0.3333, 0.3955], ["Si", 0.8333, 0.6667, 0.3955], ["Si", 0.8333, 0.1667, 0.3955], ["C", 0.1667, 0.6667, 0.3812], ["C", 0.3333, 0.0, 0.3812], ["C", 0.1667, 0.1667, 0.3812], ["C", 0.3333, 0.5, 0.3812], ["C", 0.5, 0.8333, 0.3812], ["C", 0.5, 0.3333, 0.3812], ["C", 0.6667, 0.6667, 0.3812], ["C", 0.8333, 0.0, 0.3812], ["C", 0.6667, 0.1667, 0.3812], ["C", 0.8333, 0.5, 0.3812], ["C", 0.0, 0.8333, 0.3812], ["C", 0.0, 0.3333, 0.3812], ["H", 0.1667, 0.6667, 0.3567], ["H", 0.3333, 0.0, 0.3567], ["H", 0.1667, 0.1667, 0.3567], ["H", 0.3333, 0.5, 0.3567], ["H", 0.5, 0.8333, 0.3567], ["H", 0.5, 0.3333, 0.3567], ["H", 0.6667, 0.6667, 0.3567], ["H", 0.8333, 0.0, 0.3567], ["H", 0.6667, 0.1667, 0.3567], ["H", 0.8333, 0.5, 0.3567], ["H", 0.0, 0.8333, 0.3567], ["H", 0.0, 0.3333, 0.3567], ["Si", 0.0022, 0.4958, 0.9986], ["Si", 0.1681, 0.8324, 0.9978], ["Si", 0.0041, 0.0003, 0.0019], ["Si", 0.1732, 0.332, 0.0005], ["Si", 0.3383, 0.6671, 0.9986], ["Si", 0.338, 0.1642, 0.9995], ["Si", 0.4993, 0.4976, 0.0002], ["Si", 0.6731, 0.8374, 0.0012], ["Si", 0.5061, 0.001, 0.999], ["Si", 0.6694, 0.337, 0.9992], ["Si", 0.8346, 0.667, 0.002], ["Si", 0.8385, 0.1667, 0.0009], ["C", 0.1685, 0.6654, 0.0123], ["C", 0.3367, 0.9983, 0.0131], ["C", 0.1722, 0.1658, 0.0145], ["C", 0.3356, 0.5001, 0.0143], ["C", 0.5039, 0.8344, 0.014], ["C", 0.5016, 0.3326, 0.0143], ["C", 0.6659, 0.666, 0.0144], ["C", 0.838, 0.0014, 0.0157], ["C", 0.6711, 0.1698, 0.0134], ["C", 0.8375, 0.5, 0.014], ["C", 0.0031, 0.833, 0.0144], ["C", 0.0055, 0.3327, 0.0141], ["Si", 0.1668, 0.6664, 0.0564], ["Si", 0.3337, 0.9995, 0.0568], ["Si", 0.168, 0.1666, 0.0576], ["Si", 0.3337, 0.5001, 0.0574], ["Si", 0.5003, 0.8334, 0.0571], ["Si", 0.5, 0.3329, 0.0573], ["Si", 0.6655, 0.6662, 0.0576], ["Si", 0.8339, 0.0002, 0.0581], ["Si", 0.6673, 0.1674, 0.057], ["Si", 0.8342, 0.4996, 0.0572], ["Si", 0.0009, 0.8332, 0.0575], ["Si", 0.0013, 0.3334, 0.0573], ["C", 0.1667, 0.5, 0.0717], ["C", 0.3333, 0.8333, 0.0717], ["C", 0.1667, 1.0, 0.0717], ["C", 0.3333, 0.3333, 0.0717], ["C", 0.5, 0.6667, 0.0717], ["C", 0.5, 0.1667, 0.0717], ["C", 0.6667, 0.5, 0.0717], ["C", 0.8333, 0.8333, 0.0717], ["C", 0.6667, 1.0, 0.0717], ["C", 0.8333, 0.3333, 0.0717], ["C", 0.0, 0.6667, 0.0717], ["C", 0.0, 0.1667, 0.0717], ["Si", 0.1667, 0.5, 0.1149], ["Si", 0.3333, 0.8333, 0.1149], ["Si", 0.1667, 1.0, 0.1149], ["Si", 0.3333, 0.3333, 0.1149], ["Si", 0.5, 0.6667, 0.1149], ["Si", 0.5, 0.1667, 0.1149], ["Si", 0.6667, 0.5, 0.1149], ["Si", 0.8333, 0.8333, 0.1149], ["Si", 0.6667, 1.0, 0.1149], ["Si", 0.8333, 0.3333, 0.1149], ["Si", 0.0, 0.6667, 0.1149], ["Si", 0.0, 0.1667, 0.1149], ["C", 0.1667, 0.6667, 0.1293], ["C", 0.3333, 0.0, 0.1293], ["C", 0.1667, 0.1667, 0.1293], ["C", 0.3333, 0.5, 0.1293], ["C", 0.5, 0.8333, 0.1293], ["C", 0.5, 0.3333, 0.1293], ["C", 0.6667, 0.6667, 0.1293], ["C", 0.8333, 0.0, 0.1293], ["C", 0.6667, 0.1667, 0.1293], ["C", 0.8333, 0.5, 0.1293], ["C", 0.0, 0.8333, 0.1293], ["C", 0.0, 0.3333, 0.1293], ["Si", 0.1667, 0.6667, 0.1724], ["Si", 0.3333, 0.0, 0.1724], ["Si", 0.1667, 0.1667, 0.1724], ["Si", 0.3333, 0.5, 0.1724], ["Si", 0.5, 0.8333, 0.1724], ["Si", 0.5, 0.3333, 0.1724], ["Si", 0.6667, 0.6667, 0.1724], ["Si", 0.8333, 0.0, 0.1724], ["Si", 0.6667, 0.1667, 0.1724], ["Si", 0.8333, 0.5, 0.1724], ["Si", 0.0, 0.8333, 0.1724], ["Si", 0.0, 0.3333, 0.1724], ["C", 1.0, 0.5, 0.1866], ["C", 0.1667, 0.8333, 0.1866], ["C", 0.0, 0.0, 0.1866], ["C", 0.1667, 0.3333, 0.1866], ["C", 0.3333, 0.6667, 0.1866], ["C", 0.3333, 0.1667, 0.1866], ["C", 0.5, 0.5, 0.1866], ["C", 0.6667, 0.8333, 0.1866], ["C", 0.5, 1.0, 0.1866], ["C", 0.6667, 0.3333, 0.1866], ["C", 0.8333, 0.6667, 0.1866], ["C", 0.8333, 0.1667, 0.1866], ["Si", 1.0, 0.5, 0.2298], ["Si", 0.1667, 0.8333, 0.2298], ["Si", 0.0, 0.0, 0.2298], ["Si", 0.1667, 0.3333, 0.2298], ["Si", 0.3333, 0.6667, 0.2298], ["Si", 0.3333, 0.1667, 0.2298], ["Si", 0.5, 0.5, 0.2298], ["Si", 0.6667, 0.8333, 0.2298], ["Si", 0.5, 1.0, 0.2298], ["Si", 0.6667, 0.3333, 0.2298], ["Si", 0.8333, 0.6667, 0.2298], ["Si", 0.8333, 0.1667, 0.2298], ["C", 0.1667, 0.6667, 0.2442], ["C", 0.3333, 0.0, 0.2442], ["C", 0.1667, 0.1667, 0.2442], ["C", 0.3333, 0.5, 0.2442], ["C", 0.5, 0.8333, 0.2442], ["C", 0.5, 0.3333, 0.2442], ["C", 0.6667, 0.6667, 0.2442], ["C", 0.8333, 0.0, 0.2442], ["C", 0.6667, 0.1667, 0.2442], ["C", 0.8333, 0.5, 0.2442], ["C", 0.0, 0.8333, 0.2442], ["C", 0.0, 0.3333, 0.2442], ["H", 0.1667, 0.6667, 0.2686], ["H", 0.3333, 0.0, 0.2686], ["H", 0.1667, 0.1667, 0.2686], ["H", 0.3333, 0.5, 0.2686], ["H", 0.5, 0.8333, 0.2686], ["H", 0.5, 0.3333, 0.2686], ["H", 0.6667, 0.6667, 0.2686], ["H", 0.8333, 0.0, 0.2686], ["H", 0.6667, 0.1667, 0.2686], ["H", 0.8333, 0.5, 0.2686], ["H", 0.0, 0.8333, 0.2686], ["H", 0.0, 0.3333, 0.2686], ["O", 0.6542, 0.0011, 0.7192], ["Ta", 0.1169, 0.0271, 0.7834], ["Ta", 0.6186, 0.9613, 0.8194], ["O", 0.6638, 0.3503, 0.9617], ["O", 0.3179, 0.828, 0.7228], ["O", 0.667, 0.8394, 0.6629], ["O", 0.2811, 0.005, 0.7657], ["O", 0.9212, 0.8865, 0.9141], ["Ta", 0.9464, 0.5803, 0.8685], ["O", 0.1957, 0.3259, 0.9628], ["O", 0.98, 0.8191, 0.7735], ["O", 0.9918, 0.467, 0.9614], ["O", 0.6644, 0.3159, 0.6631], ["O", 0.7576, 0.2528, 0.9155], ["Ta", 0.551, 0.3309, 0.8625], ["Ta", 0.3317, 0.3194, 0.9352], ["O", 0.1826, 0.7433, 0.7896], ["Ta", 0.3431, 0.8679, 0.7649], ["O", 0.8703, 0.7161, 0.8618], ["O", 0.7585, 0.4255, 0.8621], ["O", 0.9965, 0.0107, 0.6616], ["Ta", 0.658, 0.1347, 0.6905], ["O", 0.4986, 0.1404, 0.7132], ["O", 0.1808, 0.5425, 0.7137], ["Ta", 0.3538, 0.493, 0.8617], ["O", 0.0111, 0.5301, 0.6636], ["O", 0.6938, 0.8604, 0.9637], ["O", 0.0232, 0.4751, 0.8932], ["O", 0.6479, 0.5875, 0.782], ["O", 0.6663, 0.6663, 0.9106], ["In", 0.5563, 0.6999, 0.7626], ["O", 0.3476, 0.2896, 0.8544], ["Ta", 0.3142, 0.4833, 0.6947], ["O", 0.0951, 0.4355, 0.7794], ["O", 0.0083, 0.6621, 0.7175], ["O", 0.687, 0.9032, 0.7846], ["O", 0.1332, 0.318, 0.8556], ["In", 0.5088, 0.8048, 0.9339], ["O", 0.2841, 0.1483, 0.6629], ["O", 0.7104, 0.9305, 0.9073], ["O", 0.5371, 0.3009, 0.7621], ["O", 0.5228, 0.363, 0.9138], ["Ta", 0.8234, 0.6368, 0.7589], ["In", 0.5394, 0.1515, 0.9285], ["O", 0.2994, 0.4136, 0.9036], ["Ta", 0.3837, 0.1969, 0.7335], ["O", 0.3066, 0.6419, 0.6647], ["Ta", 0.7742, 0.8104, 0.877], ["Ta", 0.132, 0.1501, 0.8636], ["O", 0.9871, 0.1932, 0.9148], ["O", 0.9395, 0.0813, 0.7132], ["O", 0.3474, 0.4929, 0.8148], ["O", 0.8129, 0.3162, 0.7114], ["Ta", 0.8125, 0.017, 0.7453], ["O", 0.4826, 0.5222, 0.6638], ["Ta", 0.1683, 0.7013, 0.6942], ["In", 0.9985, 0.3583, 0.7367], ["O", 0.1792, 0.0567, 0.7205], ["Ta", 0.6993, 0.5366, 0.9338], ["O", 0.5212, 0.0023, 0.9617], ["In", 0.4473, 0.381, 0.7965], ["In", 0.1208, 0.9068, 0.9233], ["O", 0.3442, 0.1671, 0.9609], ["Ta", 0.8664, 0.0133, 0.9361], ["O", 0.8138, 0.6566, 0.6629], ["O", 0.3796, 0.3359, 0.7083], ["O", 0.1432, 0.0558, 0.8256], ["O", 0.436, 0.9059, 0.8419], ["O", 0.7524, 0.8092, 0.7364], ["O", 0.4679, 0.619, 0.7195], ["O", 0.8207, 0.1923, 0.7623], ["O", 0.9756, 0.0684, 0.7738], ["O", 0.5027, 0.1607, 0.8812], ["O", 0.4915, 0.4814, 0.9617], ["Ta", 0.1308, 0.1472, 0.6898], ["O", 0.1769, 0.8273, 0.6626], ["O", 0.0295, 0.5674, 0.8321], ["O", 0.1415, 0.7753, 0.8843], ["O", 0.1812, 0.3316, 0.6617], ["O", 0.8099, 0.1594, 0.6622], ["O", 0.7234, 0.5637, 0.721], ["O", 0.4162, 0.9144, 0.909], ["O", 0.8417, 0.4873, 0.7736], ["Ta", 0.3318, 0.7953, 0.8754], ["O", 0.4165, 0.6829, 0.8913], ["O", 0.512, 0.0121, 0.6619], ["O", 0.8566, 0.565, 0.9126], ["O", 0.5176, 0.0079, 0.7839], ["O", 0.165, 0.8314, 0.9608], ["O", 0.2098, 0.1279, 0.9053], ["O", 0.8525, 0.1613, 0.9633], ["O", 0.5485, 0.5331, 0.8603], ["O", 0.9377, 0.0035, 0.865], ["O", 0.7344, 0.151, 0.8243], ["In", 0.8226, 0.4935, 0.6889], ["O", 0.8165, 0.6617, 0.9652], ["O", 0.5577, 0.2941, 0.8203], ["Ta", 0.944, 0.3446, 0.9257], ["Ta", 0.1964, 0.5808, 0.8055], ["O", 0.3842, 0.7111, 0.7809], ["O", 0.3501, 0.6643, 0.9621], ["O", 0.6649, 0.8447, 0.8465], ["O", 0.0039, 0.0044, 0.9644], ["In", 0.6922, 0.2627, 0.7856], ["In", 0.6739, 0.6987, 0.692], ["O", 0.2683, 0.6154, 0.8488], ["O", 0.153, 0.3133, 0.7166], ["O", 0.2676, 0.2262, 0.7715]]}, "definitions": "The barrier for holes is the channel's valence edge less the insulator's, and that for electrons is the insulator's conduction edge less the channel's. By our own rule, the glass's valence edge passes over one filled level for every 20 anions, which in oxides usually puts it 0.2 to 0.7 eV under the highest, and with nitrogen can put it further. Its conduction edge passes over up to as many empty levels that are spread over fewer than ten atoms.", "run_times": ["r²SCAN and HSE06 on the channel's crystal (8 atoms): 8 s on 16 vCPUs (Intel Xeon).", "melt, quench and vibrations of the glass with PET-MAD, 6 runs (96 atoms): 2,368 to 2,606 s each on 4 vCPUs (AMD EPYC).", "r²SCAN relaxation of the glass in the DFT code, 6 runs (96 atoms): 243 to 528 s each on 16 vCPUs (AMD EPYC).", "levels of the glass in the DFT code, once with HSE06 and twice with dielectric-dependent PBE0, 6 runs (96 atoms): 219 to 619 s each on 16 vCPUs (AMD EPYC, Intel Xeon).", "melt and quench of the insulator on the channel with PET-MAD, 10 runs (276 atoms): 1,402 to 4,971 s each on 16 vCPUs (AMD EPYC, Intel Xeon).", "r²SCAN relaxation of the stack in the DFT code, 10 runs (372 atoms): 168 to 1,017 s each on 16 vCPUs (AMD EPYC, Intel Xeon)."]}